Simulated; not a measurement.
{"formula": "Si", "crystal": "Si", "space_group": "Fd-3m", "property": "how much a point defect lowers the lattice thermal conductivity", "of": {"defect": "Zn between the atoms", "charge": 0, "unpaired_electrons": 0, "masses_amu": {"Zn": 65.4}, "1e20_per_cm3_as_percent_of_the_atoms": 0.2}, "series": ["Defects between the atoms in Si, at a charge of 0, as scatterers of heat", "Zn between the atoms in Si, at each charge, as a scatterer of heat", "Zn between the atoms in different crystals, at a charge of 0, as a scatterer of heat"], "method": {"programs": "VASP 6.6.1 for the forces, phono3py 4.13 for three-phonon scattering and the Boltzmann equation, FourPhonon 1.3 for four-phonon scattering, and our own scripts for the sum over the three lowest branches, isotope scattering (by Tamura's formula), relaxations, force constants and T-matrix", "steps": ["The defect's spin and starting structure were taken from a separate search of ours in VASP, among several structures. By that search's energies in r²SCAN, set against HSE06's band edges, this is its stable charge for Fermi levels from 0.77 to 1.14 eV above the valence-band top, in a gap of 1.14 eV.", "It was relaxed in r²SCAN in supercells of 64 and 216 sites, and from r²SCAN's structure in HSE06 and in PBEsol in 64, each at that method's own lattice constants. Since one k-point can distort a defect in the small supercell, r²SCAN relaxed it there with 4 symmetric ones, and the force that one alone then leaves was taken out of the other two methods' relaxations. Its distances and stretching constants are given for the large supercell in r²SCAN, and for the small one in the other two.", "In each of those, force constants were calculated for the guest and its first neighbours, and for any far-moved or spin-bearing atoms and their neighbours, by moves of ±0.02 Å, with symmetry used for equivalent atoms. HSE06 and PBEsol take the change from the small supercell to the large one from r²SCAN. Further out, to about 11 Å, the change in the force constants comes from the defect's strain and the pure crystal's third-order constants.", "Each phonon's rate of scattering is the T-matrix's, which holds to all orders for one defect in an endless crystal (after Mingo and others, 2010). It's averaged over the defect's orientations, multiplied by the concentration, and added to the phonon's other rates. A rate that is given for a frequency is a weighted mean over the phonons within about 12% of it, each scaled to it as the fourth power (or within about 20% and as the square, for the pure crystal's). So near a sharp resonance it can be far from the rate at that very frequency. Mass and bonds interfere, so their separate parts don't add up to the whole. A resonance here is a frequency at which one scattering channel's phase shift rises through an odd multiple of π/2, where that channel scatters as strongly as it can. It may be sharp or very broad, and is counted only if the shift goes on by at least 0.1π before it falls back. The shifts are found with the crystal's spectrum smoothed over about 0.2% of its highest frequency, so a resonance that needs a sharper feature of that spectrum, such as a flat band's edge, isn't counted. In 200 tests on coarser grids of frequencies and wavevectors, 96% gave the same result within 3%. In the others the lowest resonance moved by up to 60%, or was found on only one grid.", "The pure crystal was relaxed in each method, at 0 K and with no thermal expansion. HSE06's was relaxed in r²SCAN with the hybrid's change in the forces and stress added, as found in a supercell of 64 atoms.", "Its harmonic force constants come from moving each atom by ±0.02 Å, in r²SCAN in a supercell of 216 atoms. HSE06's and PBEsol's are those, plus the method's own difference from r²SCAN in 64 atoms. Each supercell has one k-point, away from Γ, and a cutoff of 420 eV.", "Its third- and fourth-order constants were fitted to the forces in small, randomly shaken supercells, in r²SCAN and in PBEsol. HSE06 has no fit of its own. It takes r²SCAN's, with the third order multiplied by 1.02, the ratio of the two methods' cubic forces in one shaken supercell.", "The conductivity is the lattice's alone, with three-phonon, four-phonon and natural isotope scattering, and is a mean over directions unless one is named. Relaxation times were summed over a mesh of 29,791 wavevectors, except in the three lowest branches, which our own script summed over 6,000 distinct ones that crowd towards Γ. There the three- and four-phonon rates are interpolated, with the three-phonon ones near Γ calculated on meshes two and four times as fine. For longer waves than were calculated, both are taken to fall as the square of the frequency. What the full solution of the Boltzmann equation adds to the relaxation times' result was taken from a mesh of 9,261 wavevectors, and the tunnelling between branches was added."], "known_error": "This method missed our pass mark against measurements at 300 K. For 11 impurities that give few free carriers, r²SCAN's added thermal resistivity is typically off by a factor of 1.6, either way, where the mark was 1.5. The worst three are off by 2.5 to 3, and the conductivity itself typically by 22%. Of 21 pairs of their samples that differ clearly, 15 are in the right order. A twelfth impurity gave no result. No interstitial is in that check. The change in the force constants is cut off beyond the nearest atoms, in every method alike. Against r²SCAN's own forces for a frozen sound wave, on ten dopants, that put the bonds' part of the scattering off by about 10% in the middle of the acoustic band, and by a typical factor of 1.5 (2.7 at worst) at the lowest frequencies tested, either way. Against published calculations of 12 defects, r²SCAN's added resistivity is within 40% for nine. For three shallow dopants it's about two to four times smaller than theirs, which we haven't explained."}, "results": {"r²SCAN": {"mean_conductivity_at_300_K_W_per_m_K": {"pure": 159, "1e17 per cm³": 158, "1e18 per cm³": 153, "1e19 per cm³": 128, "1e20 per cm³": 71.1, "1e21 per cm³": 24.9}, "defects_per_cm3_that_lower_it_by": {"a tenth": 3.5e+18, "half": 7.3e+19}, "with_1e20_defects_per_cm3": {"fall_at_300_K_percent": 55, "added_thermal_resistivity_at_300_K_m_K_per_kW": 7.8, "conductivity_at_300_K_with_part_of_the_scattering_W_per_m_K": {"the change of the bonds alone, as if the guest had no mass": 119}, "other_conductivities_W_per_m_K": {"at 200 K": {"pure": 285, "with_defects": 102}, "at 400 K": {"pure": 110, "with_defects": 56.4}, "at 600 K": {"pure": 67.1, "with_defects": 40.3}, "with boundaries that limit free paths to 20 nm, at 300 K": {"pure": 17.9, "with_defects": 13.2}, "with boundaries that limit free paths to 100 nm, at 300 K": {"pure": 46.2, "with_defects": 24.8}, "with boundaries that limit free paths to 1000 nm, at 300 K": {"pure": 95.0, "with_defects": 38.2}}, "below_which_half_of_the_heat_is_carried_by_relaxation_times_at_300_K": {"frequency_THz": {"pure": 3.1}, "free_path_nm": {"pure": 370}}, "mean_scattering_rates_of_phonons_at_300_K_per_ns": {"1 THz": {"by_the_defects": 0.23, "by_their_bonds_alone": 0.032, "in_the_pure_crystal": 0.95}, "1.5 THz": {"by_the_defects": 1.8, "by_their_bonds_alone": 0.17, "in_the_pure_crystal": 2.5}, "2 THz": {"by_the_defects": 14, "by_their_bonds_alone": 0.58, "in_the_pure_crystal": 5.5}, "3 THz": {"by_the_defects": 260, "by_their_bonds_alone": 6.7, "in_the_pure_crystal": 14}, "4 THz": {"by_the_defects": 100, "by_their_bonds_alone": 45, "in_the_pure_crystal": 41}, "6 THz": {"by_the_defects": 110, "by_their_bonds_alone": 23, "in_the_pure_crystal": 53}}}, "lowest_resonance": {"frequency_THz": 2.8}, "the_guest's_neighbours": [{"to": "4 Si", "distance_Å": 2.45, "stretching_constant_eV_per_Å2": 4.2}, {"to": "6 Si", "distance_Å": 2.75, "stretching_constant_eV_per_Å2": 1.5}], "principal_stiffnesses_against_moving_that_atom_alone_eV_per_Å2": {"Zn": [6.0, 6.0, 6.0]}}, "HSE06": {"mean_conductivity_at_300_K_W_per_m_K": {"pure": 167, "1e17 per cm³": 167, "1e18 per cm³": 161, "1e19 per cm³": 134, "1e20 per cm³": 74.3, "1e21 per cm³": 26.1}, "defects_per_cm3_that_lower_it_by": {"a tenth": 3.4e+18, "half": 7.2e+19}, "with_1e20_defects_per_cm3": {"fall_at_300_K_percent": 56, "added_thermal_resistivity_at_300_K_m_K_per_kW": 7.5, "conductivity_at_300_K_with_part_of_the_scattering_W_per_m_K": {"the change of the bonds alone, as if the guest had no mass": 125}, "other_conductivities_W_per_m_K": {"at 200 K": {"pure": 302, "with_defects": 107}, "at 400 K": {"pure": 116, "with_defects": 59.0}, "at 600 K": {"pure": 70.9, "with_defects": 42.2}, "with boundaries that limit free paths to 20 nm, at 300 K": {"pure": 18.1, "with_defects": 13.2}, "with boundaries that limit free paths to 100 nm, at 300 K": {"pure": 46.6, "with_defects": 24.7}, "with boundaries that limit free paths to 1000 nm, at 300 K": {"pure": 97.0, "with_defects": 38.3}}, "below_which_half_of_the_heat_is_carried_by_relaxation_times_at_300_K": {"frequency_THz": {"pure": 3.0}, "free_path_nm": {"pure": 440}}, "mean_scattering_rates_of_phonons_at_300_K_per_ns": {"1 THz": {"by_the_defects": 0.22, "by_their_bonds_alone": 0.03, "in_the_pure_crystal": 0.88}, "1.5 THz": {"by_the_defects": 1.7, "by_their_bonds_alone": 0.16, "in_the_pure_crystal": 2.3}, "2 THz": {"by_the_defects": 12, "by_their_bonds_alone": 0.54, "in_the_pure_crystal": 5.0}, "3 THz": {"by_the_defects": 300, "by_their_bonds_alone": 6.0, "in_the_pure_crystal": 13}, "4 THz": {"by_the_defects": 110, "by_their_bonds_alone": 42, "in_the_pure_crystal": 39}, "6 THz": {"by_the_defects": 120, "by_their_bonds_alone": 27, "in_the_pure_crystal": 56}}}, "lowest_resonance": {"frequency_THz": 2.8}, "the_guest's_neighbours": [{"to": "4 Si", "distance_Å": 2.45, "stretching_constant_eV_per_Å2": 4.4}, {"to": "6 Si", "distance_Å": 2.75, "stretching_constant_eV_per_Å2": 1.7}], "principal_stiffnesses_against_moving_that_atom_alone_eV_per_Å2": {"Zn": [6.3, 6.3, 6.3]}}, "PBEsol": {"mean_conductivity_at_300_K_W_per_m_K": {"pure": 127, "1e17 per cm³": 127, "1e18 per cm³": 123, "1e19 per cm³": 104, "1e20 per cm³": 60.4, "1e21 per cm³": 22.5}, "defects_per_cm3_that_lower_it_by": {"a tenth": 4e+18, "half": 8.6e+19}, "with_1e20_defects_per_cm3": {"fall_at_300_K_percent": 53, "added_thermal_resistivity_at_300_K_m_K_per_kW": 8.7, "conductivity_at_300_K_with_part_of_the_scattering_W_per_m_K": {"the change of the bonds alone, as if the guest had no mass": 98.9}, "other_conductivities_W_per_m_K": {"at 200 K": {"pure": 231, "with_defects": 87.5}, "at 400 K": {"pure": 87.3, "with_defects": 47.2}, "at 600 K": {"pure": 52.9, "with_defects": 33.2}, "with boundaries that limit free paths to 20 nm, at 300 K": {"pure": 15.3, "with_defects": 11.4}, "with boundaries that limit free paths to 100 nm, at 300 K": {"pure": 36.2, "with_defects": 20.4}, "with boundaries that limit free paths to 1000 nm, at 300 K": {"pure": 73.1, "with_defects": 31.5}}, "below_which_half_of_the_heat_is_carried_by_relaxation_times_at_300_K": {"frequency_THz": {"pure": 2.6}, "free_path_nm": {"pure": 540}}, "mean_scattering_rates_of_phonons_at_300_K_per_ns": {"1 THz": {"by_the_defects": 0.3, "by_their_bonds_alone": 0.042, "in_the_pure_crystal": 1.1}, "1.5 THz": {"by_the_defects": 2.6, "by_their_bonds_alone": 0.22, "in_the_pure_crystal": 2.8}, "2 THz": {"by_the_defects": 25, "by_their_bonds_alone": 0.83, "in_the_pure_crystal": 6.3}, "3 THz": {"by_the_defects": 120, "by_their_bonds_alone": 31, "in_the_pure_crystal": 21}, "4 THz": {"by_the_defects": 82, "by_their_bonds_alone": 39, "in_the_pure_crystal": 66}, "6 THz": {"by_the_defects": 100, "by_their_bonds_alone": 29, "in_the_pure_crystal": 84}}}, "lowest_resonance": {"frequency_THz": 2.6}, "the_guest's_neighbours": [{"to": "4 Si", "distance_Å": 2.45, "stretching_constant_eV_per_Å2": 4.0}, {"to": "6 Si", "distance_Å": 2.75, "stretching_constant_eV_per_Å2": 1.5}], "principal_stiffnesses_against_moving_that_atom_alone_eV_per_Å2": {"Zn": [5.8, 5.8, 5.8]}}}, "agreement": "At 300 K, 1e20 of these defects per cm³ lower the mean conductivity by 55% in r²SCAN, 56% in HSE06 and 53% in PBEsol. So the methods agree closely on the added resistivity, whose largest value is 1.16 times the smallest. The lowest resonance is at 2.8 THz in r²SCAN, 2.8 THz in HSE06 and 2.6 THz in PBEsol.", "structure": {"host": {"cell_in_Å": {"r²SCAN": {"a": 5.44}, "HSE06": {"a": 5.432}, "PBEsol": {"a": 5.436}}, "sites_in_r²SCAN": [["Si", "8a", 0.125, 0.125, 0.125]], "origin_choice": 2, "starting_structure": "a measured one from the Crystallography Open Database"}, "the_guest's_place_in_r²SCAN_as_fractions_of_the_cell": [0.875, 0.375, 0.875], "nearby_atoms_in_r²SCAN_in_Å_from_the_guest_with_x_along_a_and_y_in_the_plane_of_a_and_b": [["Zn", 0.0, 0.0, 0.0], ["Si", 1.41, -1.41, 1.41], ["Si", 1.41, 1.41, -1.41], ["Si", -1.41, -1.41, -1.41], ["Si", -1.41, 1.41, 1.41], ["Si", 2.75, 0.0, 0.0], ["Si", 0.0, 0.0, 2.75], ["Si", 0.0, -2.75, 0.0], ["Si", 0.0, 2.75, 0.0], ["Si", 0.0, 0.0, -2.75], ["Si", -2.75, 0.0, 0.0]]}, "notes": {"on all the methods": ["These values are for this defect alone, spread at random, with no clusters or precipitates. The higher concentrations may be far more than the crystal can dissolve.", "Spin–orbit coupling is left out.", "In r²SCAN, the added resistivity at 1e20 per cm³ changes by 2.4% without the finest mesh of wavevectors, by relaxation times.", "In the small supercell, one k-point leaves a force of up to 0.20 eV/Å in r²SCAN on the structure that was relaxed with several. So the defect feels its periodic images strongly there, and the other methods' differences from r²SCAN are less sure.", "The pure crystal's own force constants and scattering rates were calculated once beforehand, in 83 core-hours, which the runs below leave out."], "on r²SCAN": ["Left free, it lost some of the symmetry of r²SCAN's structure in the small supercell, but gained only 4 meV by that. The single k-point lacks that symmetry too and is the likely cause, so it was relaxed again with the symmetry held, and that is the structure used."]}, "run_times": ["r²SCAN relaxation in VASP, 3 runs (65 to 217 atoms): 607 to 1,501 s each on 32 vCPUs (AMD EPYC, Intel Xeon).", "r²SCAN relaxation in VASP (65 atoms): 163 s on 16 vCPUs (Intel Xeon).", "r²SCAN force constants in VASP (65 atoms): 447 s on 16 vCPUs (Intel Xeon).", "the change in the force constants, and the supercell's stability, 4 runs: 2 s each on 4 vCPUs (AMD EPYC, Intel Xeon).", "r²SCAN force constants in VASP, 3 runs (217 atoms): 1,479 to 1,653 s each on 32 vCPUs (AMD EPYC).", "the T-matrix, and the Boltzmann equation in phono3py, 3 runs: 340 to 399 s each on 16 vCPUs (AMD EPYC, Intel Xeon).", "the scattering's phase shifts, for any resonances, 3 runs: 80 to 98 s each on 16 vCPUs (AMD EPYC, Intel Xeon).", "HSE06 relaxation in VASP (65 atoms): 516 s on 16 vCPUs (AMD EPYC).", "HSE06 force constants in VASP (65 atoms): 1,756 s on 16 vCPUs (AMD EPYC).", "PBEsol relaxation in VASP (65 atoms): 40 s on 16 vCPUs (AMD EPYC).", "PBEsol force constants in VASP (65 atoms): 168 s on 16 vCPUs (AMD EPYC)."]}